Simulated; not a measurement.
{"formula": "NaY2SbO6", "space_group": "R3", "property": "band gap", "method": {"name": "HSE06, without phonons or spin–orbit coupling, but for the values that name the coupling", "program": "dft", "known_error": "In our tests on crystals other than halides to which it gave 4 to 6 eV, HSE06 missed 14 measured band gaps by 0.4 eV on average, nearly always too narrow, and 28 edges of absorption by as much, either way."}, "notes": ["The change that spin–orbit coupling makes to the gap is from HSE06 made self-consistent with it.", "Coordinates of k are in the reciprocal axes of the conventional cell."], "values": {"band_gap_eV": 5.16, "gap_type": "indirect", "valence_top_at": "zone-boundary point k = (0.5, 0, 0.5)", "conduction_bottom_at": "Γ", "least_direct_gap_eV": 5.41, "least_direct_gap_at": "Γ", "band_gap_with_spin_orbit_eV": 5.16, "least_direct_gap_with_spin_orbit_eV": 5.39}, "structure": {"cell": {"a": 5.632, "c": 14.843}, "sites": [["Na", "3a", 0, 0, 0], ["Y", "3a", 0, 0, 0.22], ["Y", "3a", 0, 0, 0.7257], ["Sb", "3a", 0, 0, 0.5181], ["O", "9b", 0.0441, 0.3471, 0.1178], ["O", "9b", 0.063, 0.6716, 0.2729]], "relaxed_in": "r²SCAN", "starting_structure": "a calculated one from the Alexandria database"}, "ground_state": {"method": "r²SCAN", "program": "dft", "energy_above_hull_meV_per_atom": 63, "band_gap_eV": 4.09, "band_gap_with_spin_orbit_eV": 4.09, "magnetic_order": "none"}, "run_times": {"this_property": ["HSE06 single point with band energies, 2 runs (10 atoms): 9 s (3×3×3 k-mesh, bands at 2 k-points) and 19 s (50 k-points, bands at 4 k-points) on 16 vCPUs (Intel Xeon).", "HSE06+SOC single point with band energies (10 atoms, 3×3×3 k-mesh, bands at 2 k-points): 1.8 min on 16 vCPUs (Intel Xeon).", "Together these used 35 vCPU-minutes."]}}